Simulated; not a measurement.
{"formula": "GeTaF7", "space_group": "P2_1", "property": "second-order optical susceptibility", "method": {"name": "r²SCAN perturbation theory to third order, for the electrons at low frequency with the ions held, on the structure from r²SCAN+rVV10", "program": "The DFT code, with our own scripts for the figures over directions", "known_error": "In our tests on 17 crystals with gaps over 1.5 eV in r²SCAN, a main entry was typically 15% from the one measured with infrared light and at worst 3 times it, in NaNO₂, and small entries were far rougher."}, "notes": ["The response has local fields but no excitons, and keeps r²SCAN's own gap, which is about 4.8 eV on its k-mesh, though a mesh can miss the band edges.", "d is half of χ⁽²⁾, in Voigt's notation with x along a, y along b and z normal to both. Symmetry, and Kleinman's at low frequency, gives the entries that aren't listed, and all change sign in the inverted crystal.", "A powder's d is Kurtz and Perry's root mean square over orientations, which ignores phase matching. The largest d is a size, without its sign.", "Miller's ratio is the powder's d over the cube of the mean linear susceptibility.", "The values leave out spin–orbit coupling.", "The remaining notes are on the crystal's structure and ground state.", "The gap of a halide in r²SCAN+rVV10 is typically 25 to 35% too narrow, by our tests."], "caution": "The crystal's structure or ground state is in some doubt; see the notes after the results.", "values": {"powder_d_pm_per_V": 0.92, "largest_d_with_pump_and_harmonic_polarised_alike_pm_per_V": 2.12, "light_polarised_for_that_d": "along b", "d_pm_per_V": {"d22": -2.12, "d23": 0.55, "d16": -0.14, "d14": 0.08}, "refractive_indices_for_light_polarised": {"along b": 1.646, "at θ = 74° from z and φ = 180° from x": 1.656, "at θ = 16° from z and φ = 0° from x": 1.696}, "miller_ratio_pm_per_V": 0.163}, "structure": {"cell": {"a": 4.871, "b": 7.359, "c": 6.556, "beta": 93.13}, "sites": [["Ge", "2a", 0.0981, 0, 0.1735], ["Ta", "2a", 0.4568, 0.4606, 0.2991], ["F", "2a", 0.1553, 0.4478, 0.4634], ["F", "2a", 0.1969, 0.6088, 0.137], ["F", "2a", 0.2188, 0.2554, 0.1529], ["F", "2a", 0.306, 0.7593, 0.6815], ["F", "2a", 0.3282, 0.1691, 0.6996], ["F", "2a", 0.3783, 0.9759, 0.403], ["F", "2a", 0.3959, 0.9479, -0.0052]], "relaxed_in": "r²SCAN+rVV10", "starting_structure": "a guess, made by putting other elements into another crystal's structure, and relaxing or resizing it with learned potentials"}, "ground_state": {"method": "r²SCAN+rVV10", "program": "dft", "energy_above_hull_meV_per_atom": 0, "magnetic_order": "none"}, "notes_on_the_results": {"notes": ["The remaining notes are on the crystal's structure and ground state.", "In a separate calculation of its elastic constants at 0 K, a strain lowered the structure's energy, so it came out mechanically unstable. These values are for it undistorted."]}, "run_times": {"this_property": ["r²SCAN DFPT Raman tensors and χ⁽²⁾ with their ground state (18 atoms, 36 k-points, further k-points of its own for the field's response): 47 s on 16 vCPUs (AMD EPYC)."]}}